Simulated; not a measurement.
{"formula": "HoAsSe", "space_group": "Pnma", "property": "a calculation that gave no result", "of": {"calculation": "the study of a defect", "settings": {"put": "vacancy", "on": "Se", "light": true}}, "method": {"name": "the study of a defect, for the crystal as relaxed in r²SCAN", "program": "our DFT code"}, "notes": ["The remaining notes are on the crystal's structure and ground state.", "Ho is calculated as trivalent, with its 4f electrons held in the core, so their moment and levels are left out. Its PAW file is pslibrary's, regenerated with an added f projector that was set by agreement with VASP."], "caution": "The crystal's structure or ground state is in some doubt; see the notes after the results.", "structure": {"cell": {"a": 17.392, "b": 3.876, "c": 3.91}, "sites": [["Ho", "4c", 0.1397, 0.25, 0.2356], ["As", "4c", 0.0017, 0.25, 0.7141], ["Se", "4c", 0.3125, 0.25, 0.2377]], "relaxed_in": "r²SCAN", "starting_structure": "a calculated one from the Materials Project"}, "ground_state": {"method": "r²SCAN", "program": "our DFT code", "energy_above_hull_meV_per_atom": 0, "magnetic_order_without_4f_moments": "none"}, "notes_on_the_results": {"notes": ["The crystal has no gap in HSE06, so its defects have no levels.", "The remaining notes are on the crystal's structure and ground state.", "Only estimates put some other structures of this formula higher, so one may still be lower. They rest partly on a stored DFT result in VASP's r²SCAN, shifted by a fit to the scale of our DFT code's r²SCAN, and partly on a structure that a learned potential relaxed, and DFT didn't.", "The ground state's bands, in r²SCAN, touch or overlap only slightly, and that functional can close a real gap."]}, "run_times": {"this_calculation": ["Our DFT code, r²SCAN single point (12 atoms, 32 k-points): 21 s on 4 vCPUs (AMD EPYC 7R43).", "Our DFT code, HSE06 single point with band energies (12 atoms, 50 k-points, bands at 9 k-points): 5.0 min on 16 vCPUs (AMD EPYC).", "Together these used 81 vCPU-minutes."]}}